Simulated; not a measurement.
{"material": "Zr5Pd9P7", "space_group": "Amm2 (38)", "method": "Plane-wave PAW DFT in our DFT code, on a perfect, fully ordered crystal, which may really be disordered, or stable only at another pressure or temperature. The main method, r²SCAN, relaxed it at 0 K within its space group, and searched its primitive cell for a lower electronic or magnetic state. Its Fermi surface is in r²SCAN, PBEsol, LAK (the meta-GGA of Lebeda, Aschebrock and Kümmel), HSE06 and r²SCAN with spin–orbit coupling, all from that structure and any moments, with no further search. Spin–orbit coupling is left out unless it's named. The interpolated bands were cut into sheets at a row of energies, for a thermal mean at 295 K, and Chambers's formula was summed over the electrons' semiclassical orbits on them, without magnetic breakdown. Except in any section on phonons, the scattering isn't calculated. Every state is assumed to have either the same mean free path λ or the same relaxation time, whose size then cancels from the weak-field Hall coefficient. In r²SCAN with spin–orbit coupling the sheets are the program's coarser ones, since the run with the usual ones failed. The Hall tensors for assumed scattering in r²SCAN with spin–orbit coupling, at 295 K, and any bands' parts of them, come instead from further runs, in which our own code summed the weak-field limit of Chambers's formula over the sheets' triangles, with no orbits. Those sheets were cut at the usual accuracy.", "definitions": "The Hall tensor R is that of E = (R B) × J, and is negative for electrons. Its mean is a third of its trace. The Hall density is 1/|eR|, from that mean, and counts the carriers only for a single round pocket. ρλ is the resistivity times an equal path, and its mean is that of the mean conductivity. The Hall mobility is the size of the mean R over the mean resistivity, so in an anisotropic metal it mixes directions. It's left out where the anisotropy is extreme, or puts it above the mobility for every choice of axes. The ballistic conductance is per area of the named plane. x lies along a, y in the plane of a and b, and z at right angles to both.", "tests": "Our tests, as shares of a Hall tensor's largest component (or of 0.5e-10 m³/C, if that is more), for assumed scattering: in the main method, finer meshes and sheets moved about 4,000 metals' tensors at 0 K by a median 0.3%, about one in 100 by over 10%, and the worst by 56%. Our own sum over the triangles stands in for the orbits where the usual sheets failed, where ρλ differs over tenfold between directions, or where the tensors at 0 and 295 K lie very far apart. In PBEsol, VASP with BoltzTraP2 repeated 131 cells of up to 8 atoms within a median 2.5% for equal paths and 5% for equal times, though a tenth were over about 20% off, and the worst 73%. The finer settings moved the mean transverse magnetoresistance at 100 T nm by a median 0.3% of itself and up to 20%, where it's over 0.001%. HSE06's k-mesh is twice as coarse as the others', and neither it nor the phonons' meshes were tested.", "lab_check": "Our Hall coefficients missed their lab check, which was fixed beforehand for equal paths. In 15 nonmagnetic compounds at room temperature, two of them silicides and none an aluminide, the main method's differed from the measured ones by a median 59%, with one sign wrong, and 5 of 14 elements' signs were wrong too. For equal times the compounds' differed by 57%, with no sign wrong. With the phonons' own scattering they differed by 39%, with no sign wrong, in the 14 that gave a value. Most of the measurements are of films or were read off figures, and three doubtful ones were left out. Other studies of three of our worst misses, which we looked for only afterwards, differ from those used by up to tenfold and lie nearer to ours, so these figures may overstate our errors up to twofold.", "doubts": ["Some of these results are doubtful; see the notes after them."], "with_the_phonons'_scattering": "Its phonons weren't calculated, so its stability is unchecked too.", "Hall_coefficient_at_295_K_for_assumed_scattering_1e-10_m3_C": {"r²SCAN": {"equal_mean_free_paths": {"field along a": 3.97, "field along b": -0.784, "field along c": 39.0, "mean": 14.1}, "equal_relaxation_times": {"field along a": -2.4, "field along b": -3.92, "field along c": 50.1, "mean": 14.6}}, "PBEsol": {"equal_mean_free_paths": {"field along a": 6.2, "field along b": -3.59, "field along c": 36.4, "mean": 13.0}, "equal_relaxation_times": {"field along a": -3.74, "field along b": -5.89, "field along c": 52.8, "mean": 14.4}}, "LAK": {"equal_mean_free_paths": {"field along a": 3.22, "field along b": -1.85, "field along c": 38.4, "mean": 13.2}, "equal_relaxation_times": {"field along a": -1.11, "field along b": -4.44, "field along c": 51.9, "mean": 15.4}}, "HSE06": {"equal_mean_free_paths": {"field along a": -3.73, "field along b": 2.99, "field along c": 24.1, "mean": 7.79}, "equal_relaxation_times": {"field along a": -10.2, "field along b": -1.85, "field along c": 38.1, "mean": 8.66}}, "r²SCAN with spin–orbit coupling": {"equal_mean_free_paths": {"field along a": 5.25, "field along b": -1.47, "field along c": 37.5, "mean": 13.8}, "equal_relaxation_times": {"field along a": -1.53, "field along b": -4.6, "field along c": 48.9, "mean": 14.3}}}, "its_mean_for_equal_paths": {"sign": "All 5 methods with a value have it positive, though they share that assumption.", "range_across_methods_1e-10_m3_C": 6.31, "as_percent_of_their_mean_size": 51.0}, "from_that_mean": {"r²SCAN": {"sign": "as of holes", "Hall_density_1e22_per_cm3": 0.444, "Hall_density_per_atom": 0.0699, "Hall_mobility_for_each_nm_of_path_cm2_V_s": 2.58}, "PBEsol": {"sign": "as of holes", "Hall_density_1e22_per_cm3": 0.48, "Hall_density_per_atom": 0.0756, "Hall_mobility_for_each_nm_of_path_cm2_V_s": 2.31}, "LAK": {"sign": "as of holes", "Hall_density_1e22_per_cm3": 0.471, "Hall_density_per_atom": 0.0741, "Hall_mobility_for_each_nm_of_path_cm2_V_s": 2.47}, "HSE06": {"sign": "as of holes", "Hall_density_1e22_per_cm3": 0.801, "Hall_density_per_atom": 0.126, "Hall_mobility_for_each_nm_of_path_cm2_V_s": 1.47}, "r²SCAN with spin–orbit coupling": {"sign": "as of holes", "Hall_density_1e22_per_cm3": 0.453, "Hall_density_per_atom": 0.0714, "Hall_mobility_for_each_nm_of_path_cm2_V_s": 2.43}}, "by_band_in_r²SCAN_for_equal_paths": {"about": "The bands near the Fermi level, upwards in energy, but for those with next to no part. Two that a screw axis sticks together on a face of the zone count as one.", "bands": [{"percent_of_the_conductivity": 0.0, "part_of_the_mean_Hall_coefficient_1e-10_m3_C": 0.056}, {"percent_of_the_conductivity": 32.4, "part_of_the_mean_Hall_coefficient_1e-10_m3_C": 20.0}, {"percent_of_the_conductivity": 67.5, "part_of_the_mean_Hall_coefficient_1e-10_m3_C": -5.89}, {"percent_of_the_conductivity": 0.1, "part_of_the_mean_Hall_coefficient_1e-10_m3_C": -0.097}]}, "magnetoresistance": {"about": "The rise of the resistivity in a field, in % and to no finer than 0.001, for equal paths. It depends only on the field times the path. A mean is over fields and currents along x, y and z. These values have no lab check.", "transverse_mean": {"r²SCAN": {"100 T nm": 3.1, "1000 T nm": 68.0}, "PBEsol": {"100 T nm": 3.3, "1000 T nm": 73.0}, "LAK": {"100 T nm": 3.0, "1000 T nm": 66.0}, "HSE06": {"100 T nm": 2.6, "1000 T nm": 70.0}, "r²SCAN with spin–orbit coupling": {"100 T nm": 2.9, "1000 T nm": 67.0}}, "longitudinal_mean": {"r²SCAN": {"100 T nm": 1.4, "1000 T nm": 23.0}, "PBEsol": {"100 T nm": 1.6, "1000 T nm": 27.0}, "LAK": {"100 T nm": 1.4, "1000 T nm": 22.0}, "HSE06": {"100 T nm": 1.1, "1000 T nm": 21.0}, "r²SCAN with spin–orbit coupling": {"100 T nm": 1.3, "1000 T nm": 22.0}}, "in_r²SCAN_at_100_T_nm": {"field along x": {"current along x": 1.0, "current along y": 4.9, "current along z": 1.4}, "field along y": {"current along x": 1.8, "current along y": 2.1, "current along z": 1.5}, "field along z": {"current along x": 3.0, "current along y": 6.1, "current along z": 1.1}}}, "Fermi_surface": {"r²SCAN": {"rho_lambda_1e-16_ohm_m2": {"along a": 51.7, "along b": 78.5, "along c": 43.3, "mean": 54.4}, "mean_speed_1e5_m_s": 2.33, "ballistic_conductance_1e15_S_m2": {"(001)": 0.151, "(100)": 0.133, "(010)": 0.103, "(110)": 0.133, "(101)": 0.15, "(011)": 0.15, "(111)": 0.149}}, "PBEsol": {"rho_lambda_1e-16_ohm_m2": {"along a": 53.6, "along b": 88.0, "along c": 42.9, "mean": 56.2}, "mean_speed_1e5_m_s": 2.18, "ballistic_conductance_1e15_S_m2": {"(001)": 0.152, "(100)": 0.129, "(010)": 0.0958, "(110)": 0.129, "(101)": 0.146, "(011)": 0.15, "(111)": 0.146}}, "LAK": {"rho_lambda_1e-16_ohm_m2": {"along a": 51.8, "along b": 75.3, "along c": 42.8, "mean": 53.6}, "mean_speed_1e5_m_s": 2.33, "ballistic_conductance_1e15_S_m2": {"(001)": 0.151, "(100)": 0.132, "(010)": 0.105, "(110)": 0.132, "(101)": 0.151, "(011)": 0.151, "(111)": 0.151}}, "HSE06": {"rho_lambda_1e-16_ohm_m2": {"along a": 43.4, "along b": 81.8, "along c": 47.0, "mean": 53.0}, "mean_speed_1e5_m_s": 2.79, "ballistic_conductance_1e15_S_m2": {"(001)": 0.143, "(100)": 0.152, "(010)": 0.102, "(110)": 0.152, "(101)": 0.162, "(011)": 0.142, "(111)": 0.161}}, "r²SCAN with spin–orbit coupling": {"rho_lambda_1e-16_ohm_m2": {"along a": 52.7, "along b": 86.7, "along c": 44.5, "mean": 56.6}, "mean_speed_1e5_m_s": 2.28, "ballistic_conductance_1e15_S_m2": {"(001)": 0.146, "(100)": 0.129, "(010)": 0.0947, "(110)": 0.129, "(101)": 0.145, "(011)": 0.145, "(111)": 0.145}}}, "at_0_K": {"Hall_coefficient_1e-10_m3_C": {"r²SCAN": {"equal_mean_free_paths": {"field along a": 12.1, "field along b": 0.611, "field along c": 75.6, "mean": 29.4}, "equal_relaxation_times": {"field along a": 0.461, "field along b": -2.14, "field along c": 67.7, "mean": 22.0}}, "PBEsol": {"equal_mean_free_paths": {"field along a": 16.8, "field along b": 4.57, "field along c": 47.8, "mean": 23.0}, "equal_relaxation_times": {"field along a": 1.12, "field along b": -3.64, "field along c": 81.4, "mean": 26.3}}, "LAK": {"equal_mean_free_paths": {"field along a": 7.05, "field along b": 0.213, "field along c": 72.0, "mean": 26.4}, "equal_relaxation_times": {"field along a": 1.98, "field along b": -2.32, "field along c": 69.7, "mean": 23.1}}, "HSE06": {"equal_mean_free_paths": {"field along a": -4.71, "field along b": 3.71, "field along c": 17.7, "mean": 5.57}, "equal_relaxation_times": {"field along a": -8.43, "field along b": -0.35, "field along c": 34.3, "mean": 8.5}}, "r²SCAN with spin–orbit coupling": {"equal_mean_free_paths": {"field along a": 16.8, "field along b": 4.3, "field along c": 67.1, "mean": 29.4}, "equal_relaxation_times": {"field along a": 3.63, "field along b": -1.5, "field along c": 66.8, "mean": 23.0}}}, "largest_change_of_a_component_with_finer_meshes_and_sheets_in_r²SCAN": {"equal_mean_free_paths": {"1e-10_m3_C": 0.22, "percent_of_the_largest_component": 0.3}, "equal_relaxation_times": {"1e-10_m3_C": 0.19, "percent_of_the_largest_component": 0.3}}}, "copper_calculated_likewise": {"Hall_coefficient_at_295_K_1e-10_m3_C": {"with_the_phonons'_scattering": {"r²SCAN": -0.399, "PBEsol": -0.389, "RPBE": -0.477}, "equal_mean_free_paths": {"r²SCAN": -0.357, "PBEsol": -0.358, "LAK": -0.35, "HSE06": -0.375}, "equal_relaxation_times": {"r²SCAN": -0.452, "PBEsol": -0.453, "LAK": -0.444, "HSE06": -0.472}}, "transverse_magnetoresistance_at_100_T_nm_percent": {"r²SCAN": 0.027, "PBEsol": 0.027, "LAK": 0.027, "HSE06": 0.028}}, "structure_in_r²SCAN": {"conventional_cell": {"lengths_A": [3.8268, 26.4819, 6.5217], "angles_deg": [90.0, 90.0, 90.0]}, "primitive_vectors_A": [[3.8268, 0.0, 0.0], [0.0, 13.2409, 3.2609], [0.0, -13.2409, 3.2609]], "fractional_sites": [["Zr", 0.0, 0.0002, 0.0002], ["Zr", 0.0, 0.4726, 0.2952], ["Zr", 0.0, 0.2952, 0.4726], ["Zr", 0.5, 0.0179, 0.5603], ["Zr", 0.5, 0.5603, 0.0179], ["Pd", 0.5, 0.356, 0.356], ["Pd", 0.0, 0.9714, 0.6926], ["Pd", 0.0, 0.6926, 0.9714], ["Pd", 0.0, 0.6554, 0.2619], ["Pd", 0.0, 0.2619, 0.6554], ["Pd", 0.5, 0.792, 0.6747], ["Pd", 0.5, 0.6747, 0.792], ["Pd", 0.5, 0.3332, 0.0171], ["Pd", 0.5, 0.0171, 0.3332], ["P", 0.0, 0.6015, 0.6015], ["P", 0.0, 0.2896, 0.8615], ["P", 0.0, 0.8615, 0.2896], ["P", 0.5, 0.1669, 0.0306], ["P", 0.5, 0.0306, 0.1669], ["P", 0.5, 0.7314, 0.4433], ["P", 0.5, 0.4433, 0.7314]]}, "notes_on_the_results": {"doubts": ["In HSE06 the program warned of a possible lower state, with a gap or unpaired spins, though true metals can get that warning too. None was searched for.", "For a field along at least one axis, the Hall coefficient's sign depends on the scattering."]}, "run_times": ["relaxation of the crystal in our DFT code, with no result as it ran out of memory: 1,086 s on 32 vCPUs (AMD EPYC 9755).", "r²SCAN relaxation of the crystal, with a search for lower electronic states, in our DFT code (21 atoms): 105 s on one H100.", "r²SCAN Fermi sheets at 295 K, with their orbits in a magnetic field, in our DFT code (21 atoms): 959 s on 16 vCPUs (Intel Xeon).", "r²SCAN Fermi sheets at 0 K, with their orbits in a magnetic field, in our DFT code, 2 runs (21 atoms): 115 to 401 s each on 16 vCPUs (AMD EPYC).", "PBEsol Fermi sheets at 295 K, with their orbits in a magnetic field, in our DFT code (21 atoms): 491 s on 16 vCPUs (Intel Xeon).", "PBEsol Fermi sheets at 0 K, with their orbits in a magnetic field, in our DFT code (21 atoms): 196 s on 16 vCPUs (AMD EPYC 9755).", "LAK Fermi sheets at 295 K, with their orbits in a magnetic field, in our DFT code (21 atoms): 448 s on 16 vCPUs (Intel Xeon).", "LAK Fermi sheets at 0 K, with their orbits in a magnetic field, in our DFT code (21 atoms): 232 s on 16 vCPUs (Intel Xeon).", "HSE06 Fermi sheets at 295 K, with their orbits in a magnetic field, in our DFT code (21 atoms): 973 s on 16 vCPUs (Intel Xeon).", "HSE06 Fermi sheets at 0 K, with their orbits in a magnetic field, in our DFT code (21 atoms): 630 s on 16 vCPUs (AMD EPYC).", "r²SCAN with spin–orbit coupling Fermi sheets at 295 K, with their orbits in a magnetic field, in our DFT code, in which at least one calculation stopped for want of memory, 2 runs: 549 to 868 s each on 16 vCPUs (Intel Xeon).", "r²SCAN with spin–orbit coupling Fermi sheets at 295 K, with their orbits in a magnetic field, in our DFT code (21 atoms): 198 s on 32 vCPUs (AMD EPYC).", "r²SCAN with spin–orbit coupling Fermi sheets at 0 K, with their orbits in a magnetic field, in our DFT code, in which at least one calculation stopped for want of memory: 383 s on 16 vCPUs (AMD EPYC).", "r²SCAN with spin–orbit coupling Fermi sheets at 0 K, with their orbits in a magnetic field, in our DFT code (21 atoms): 572 s on 32 vCPUs (AMD EPYC 9755).", "r²SCAN with spin–orbit coupling Fermi sheets at 295 K, for the sum over their triangles, in our DFT code, in which at least one calculation stopped for want of memory: 397 s on 16 vCPUs (Intel Xeon).", "r²SCAN with spin–orbit coupling Fermi sheets at 295 K, for the sum over their triangles, in our DFT code, in which at least one calculation stopped for want of memory (21 atoms): 462 s on 32 vCPUs (AMD EPYC).", "r²SCAN with spin–orbit coupling Fermi sheets at 295 K, for the sum over their triangles, in our DFT code (21 atoms): 1,676 s on 32 vCPUs (AMD EPYC)."]}